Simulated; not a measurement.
{"formula": "HfZn2Si", "space_group": "P4/mmm", "property": "electric field gradients and quadrupole couplings", "method": {"name": "r²SCAN", "program": "dft", "known_error": "In our tests on 74 crystals, 83 quadrupole couplings of various elements lay typically 10% from the measured ones, and within 25% four times in five, though small ones can be far off."}, "notes": ["The gradients are for atoms at rest. Vzz is the tensor's principal value of largest size. A coupling is the size of eQVzz/h, for the isotope's tabulated quadrupole moment Q (Stone, IAEA, INDC(NDS)-0833, 2021).", "Spin–orbit coupling is left out, which can move the gradients at and beside Hf. In our tests it moved some heavy elements' by next to nothing, and Bi's in Bi₂Se₃ by over half."], "caution": "Some of these results are doubtful; see the notes after them.", "values": {"sites": {"Hf": {"Vzz_1e21_V_per_m2": -2.34, "asymmetry": 0.0, "isotope": "177Hf", "quadrupole_coupling_size_MHz": 191, "highest_NQR_line_MHz": 40.8}, "Zn": {"Vzz_1e21_V_per_m2": 4.68, "asymmetry": 0.94, "Vzz_axis": "at right angles to c", "isotope": "67Zn", "quadrupole_coupling_size_MHz": 13.8, "highest_NQR_line_MHz": 3.69}, "Si": {"Vzz_1e21_V_per_m2": 5.7, "asymmetry": 0.0}}}, "structure": {"cell": {"a": 3.877, "c": 4.097}, "sites": [["Hf", "1a", 0, 0, 0], ["Zn", "2e", 0, 0.5, 0.5], ["Si", "1c", 0.5, 0.5, 0]], "relaxed_in": "r²SCAN", "starting_structure": "a calculated one from the Alexandria database"}, "ground_state": {"method": "r²SCAN", "program": "dft", "energy_above_hull_meV_per_atom": 107, "magnetic_order": "none"}, "notes_on_the_results": {"notes": ["At Hf and Si, a coarser mesh of k-points may change the gradient by up to a quarter, or by 0.04 × 10²¹ V/m² where it is small.", "Where the asymmetry is near 1, Vzz's sign and axis say little."]}, "run_times": {"this_property": ["r²SCAN single point with electric field gradients (4 atoms, 16,200 k-points): 13 s on 16 vCPUs (Intel Xeon).", "r²SCAN single point with electric field gradients (4 atoms, 6,300 k-points): 42 s on 4 vCPUs (Intel Xeon).", "Together these used 6.3 vCPU-minutes."]}}